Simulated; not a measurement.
{"formula": "Ba3YB9O18", "space_group": "P6_3/m", "property": "phonon spectrum", "method": {"name": "harmonic phonons by finite displacements in r²SCAN", "program": "Our DFT code for the forces and phonopy 4.13 for the interpolation, with our own scripts for the force constants and sums", "known_error": "In our tests of r²SCAN, 11 of 136 crystals with a measured structure had an imaginary mode, and in 7 crystals whose lowest mode was at 20i to 73i cm⁻¹, VASP's lay within 9 cm⁻¹ of it."}, "notes": ["The force constants are from frozen waves at 4 distinct wavevectors, on a superlattice that is at least 14 Å across.", "The LO–TO splitting is from Born charges and ε∞ found by perturbation theory in our DFT code with r²SCAN.", "The zone's boundary is listed only where a wave doubles the cell.", "The dispersion's lines are in the reciprocal axes of the conventional cell, and run from Γ up to the wave that doubles the primitive cell. A point with * is interpolated, which is least sure for the lowest branches, and can make a real mode imaginary. At ζ = 0 the longitudinal modes have their shift for that direction. Only the lowest and the highest modes are listed, and … stands for the rest.", "A negative frequency is an imaginary one.", "The remaining notes are on the crystal's structure and ground state.", "The gap in r²SCAN is typically 20 to 30% too narrow, by our tests."], "caution": "Some of these results are doubtful; see the notes after them.", "structure": {"cell": {"a": 7.215, "c": 16.859}, "sites": [["Ba", "2a", 0, 0, 0.25], ["Ba", "4f", "1/3", "2/3", 0.1303], ["Y", "2b", 0, 0, 0], ["B", "6h", 0.4951, 0.1165, 0.25], ["B", "12i", 0.1647, 0.4495, 0.5824], ["O", "6h", 0.0814, 0.4143, 0.25], ["O", "6h", 0.458, 0.2905, 0.25], ["O", "12i", 0.0042, 0.2495, 0.5828], ["O", "12i", 0.1234, 0.62, 0.5816]], "relaxed_in": "r²SCAN", "starting_structure": "a measured one from the Crystallography Open Database"}, "values": {"has_imaginary_modes": true, "most_imaginary_frequency_cm-1": -38, "most_imaginary_at": "Γ", "highest_frequency_cm-1": 1547, "optical_frequencies_at_gamma_cm-1": [-38, 32, 40, 40, 42, 42, 63, 66, 66, 74, 74, 82, 82, 85, 91, 93, 93, 107, 107, 107, 107, 108, 108, 112, 112, 118, 118, 118, 126, 138, 147, 151, 153, 157, 157, 157, 157, 161, 161, 169, 172, 172, 174, 174, 174, 177, 177, 179, 179, 179, 179, 184, 188, 188, 189, 219, 221, 221, 221, 225, 225, 241, 241, 251, 251, 256, 256, 262, 262, 270, 291, 328, 337, 337, 352, 399, 399, 400, 400, 404, 404, 406, 406, 412, 412, 412, 412, 484, 484, 484, 484, 498, 498, 499, 499, 500, 500, 501, 501, 596, 598, 599, 601, 611, 611, 637, 637, 655, 656, 662, 662, 662, 662, 663, 664, 680, 684, 684, 685, 685, 699, 699, 700, 700, 735, 743, 753, 758, 759, 781, 781, 781, 781, 783, 783, 964, 964, 964, 964, 971, 971, 973, 973, 976, 976, 977, 977, 1118, 1118, 1123, 1123, 1124, 1124, 1220, 1220, 1227, 1227, 1240, 1240, 1257, 1257, 1260, 1260, 1272, 1272, 1403, 1403, 1406, 1406, 1406, 1406, 1411, 1411, 1426, 1426, 1427, 1427, 1504, 1513, 1518, 1532, 1541, 1545], "frequencies_at_zone_boundary_cm-1": {"M": [-35, -17, 49, 52, 65, 66, 70, 78, 80, 80, 80, 81, 82, 82, 84, 89, 96, 96, 96, 101, 102, 105, 107, 110, 113, 119, 126, 128, 130, 136, 136, 138, 141, 145, 149, 152, 155, 156, 160, 164, 164, 164, 170, 171, 172, 172, 174, 175, 175, 176, 177, 178, 179, 180, 181, 184, 192, 194, 196, 196, 223, 228, 241, 241, 241, 242, 248, 253, 262, 268, 269, 273, 273, 274, 298, 298, 300, 300, 400, 401, 402, 402, 406, 408, 409, 411, 413, 415, 425, 425, 480, 480, 485, 486, 495, 496, 497, 498, 500, 501, 512, 512, 600, 601, 602, 602, 612, 612, 631, 631, 651, 652, 654, 654, 661, 661, 664, 665, 683, 684, 685, 687, 690, 691, 699, 700, 700, 703, 732, 732, 752, 753, 780, 780, 781, 781, 783, 783, 965, 966, 967, 968, 973, 974, 976, 976, 978, 978, 980, 980, 1118, 1118, 1123, 1123, 1123, 1124, 1221, 1228, 1232, 1237, 1240, 1260, 1263, 1267, 1278, 1280, 1296, 1306, 1404, 1405, 1407, 1407, 1409, 1410, 1423, 1434, 1454, 1461, 1476, 1498, 1514, 1519, 1520, 1522, 1546, 1547], "L": [-27, -27, 53, 53, 64, 64, 72, 72, 80, 80, 81, 81, 83, 83, 88, 88, 91, 91, 102, 102, 103, 103, 107, 107, 116, 116, 125, 125, 134, 134, 140, 140, 143, 143, 151, 151, 153, 153, 161, 161, 166, 166, 170, 170, 172, 172, 174, 174, 177, 177, 177, 177, 179, 179, 183, 183, 193, 193, 195, 195, 225, 225, 241, 241, 242, 242, 250, 250, 265, 265, 271, 271, 274, 274, 298, 298, 300, 300, 400, 400, 402, 402, 407, 407, 411, 411, 414, 414, 425, 425, 480, 480, 485, 485, 496, 496, 497, 497, 500, 500, 512, 512, 600, 600, 602, 602, 612, 612, 631, 631, 652, 652, 654, 654, 662, 662, 664, 664, 683, 683, 685, 685, 692, 692, 700, 700, 701, 701, 732, 732, 752, 752, 780, 780, 781, 781, 783, 783, 966, 966, 967, 967, 974, 974, 975, 975, 979, 979, 980, 980, 1118, 1118, 1123, 1123, 1124, 1124, 1224, 1224, 1233, 1233, 1250, 1250, 1268, 1268, 1276, 1276, 1302, 1302, 1404, 1404, 1407, 1407, 1409, 1409, 1428, 1428, 1456, 1456, 1490, 1490, 1515, 1515, 1522, 1522, 1546, 1546], "A": [21, 21, 21, 21, 28, 28, 40, 40, 58, 58, 58, 58, 79, 79, 79, 79, 99, 99, 99, 99, 100, 100, 109, 109, 109, 109, 115, 115, 115, 115, 123, 123, 142, 142, 153, 153, 157, 157, 157, 157, 166, 166, 166, 166, 173, 173, 174, 174, 174, 174, 179, 179, 185, 185, 185, 185, 186, 186, 220, 220, 223, 223, 223, 223, 245, 245, 245, 245, 260, 260, 260, 260, 292, 292, 337, 337, 351, 351, 400, 400, 400, 400, 405, 405, 405, 405, 412, 412, 412, 412, 484, 484, 484, 484, 498, 498, 498, 498, 501, 501, 501, 501, 597, 597, 601, 601, 611, 611, 637, 637, 655, 655, 662, 662, 662, 662, 663, 663, 684, 684, 684, 684, 699, 699, 699, 699, 737, 737, 749, 749, 760, 760, 781, 781, 781, 781, 783, 783, 964, 964, 964, 964, 972, 972, 972, 972, 977, 977, 977, 977, 1118, 1118, 1123, 1123, 1124, 1124, 1223, 1223, 1223, 1223, 1247, 1247, 1247, 1247, 1268, 1268, 1268, 1268, 1404, 1404, 1404, 1404, 1409, 1409, 1409, 1409, 1426, 1426, 1426, 1426, 1507, 1507, 1526, 1526, 1544, 1544]}, "dispersion_cm-1": {"(ζ, 0, 0)": {"ζ = 0": [-38, 0, 0, 0, 32, 40, 40, 42, 42, 63, 66, 66, 74, 78, 83, 83, 85, 91, 93, 93, 107, 107, 107, 107, "…", 1518, 1525, 1532, 1541, 1545], "ζ = 1/4*": [-37, 8, 28, 46, 54, 56, 61, 69, 71, 76, 78, 79, 85, 85, 85, 87, "…", 1516, 1521, 1529, 1543, 1547], "ζ = 1/2": [-35, -17, 49, 52, 65, 66, 70, 78, 80, 80, 80, 81, 82, 82, 84, "…", 1519, 1520, 1522, 1546, 1547]}, "(ζ, ζ, 0)": {"ζ = 0": [-38, 0, 0, 0, 32, 40, 40, 42, 42, 63, 66, 66, 74, 78, 83, 83, 85, 91, 93, 93, 107, 107, 107, 107, "…", 1518, 1525, 1532, 1541, 1545], "ζ = 1/3*": [-35, -22, 52, 52, 68, 68, 74, 74, 74, 83, 84, 86, 86, 90, 90, 90, 91, 93, 97, 97, 108, 108, "…", 1482, 1503, 1511, 1511, 1520, 1520, 1547, 1547], "ζ = 1/2": [-35, -17, 49, 52, 65, 66, 70, 78, 80, 80, 80, 81, 82, 82, 84, "…", 1519, 1520, 1522, 1546, 1547]}, "(0, 0, ζ)": {"ζ = 0": [0, 0, 0, 26, 32, 40, 40, 42, 42, 63, 66, 66, 74, 74, 83, 83, 85, 93, 93, 107, 107, 107, 107, 108, 108, 111, "…", 1514, 1518, 1532, 1541, 1545], "ζ = 1/4*": [11, 11, 18, 28, 31, 32, 32, 50, 50, 55, 63, 63, 76, 76, 81, 81, 91, 95, 95, 103, 103, 107, 108, 108, "…", 1511, 1521, 1530, 1542, 1545], "ζ = 1/2": [21, 21, 21, 21, 28, 28, 40, 40, 58, 58, 58, 58, 79, 79, 79, 79, 99, 99, 99, 99, 100, 100, 109, 109, 109, 109, 115, 115, 115, 115, 123, 123, 142, 142, 153, 153, 157, 157, 157, 157, 166, 166, 166, 166, 173, 173, "…", 1409, 1409, 1409, 1409, 1426, 1426, 1426, 1426, 1507, 1507, 1526, 1526, 1544, 1544]}}, "density_of_states": {"bin_width_cm-1": 100, "percent_of_modes": [10, 21, 9, 1, 11, 3, 12, 7, 0, 6, 0, 3, 6, 0, 6, 3], "percent_imaginary": 1.0}, "mean_frequency_cm-1": null, "zero_point_energy_meV_per_atom": null, "vibrational_entropy_J_per_K_mol_atoms": null, "isochoric_heat_capacity_J_per_K_mol_atoms": null}, "ground_state": {"method": "r²SCAN", "program": "our DFT code", "energy_above_hull_meV_per_atom": 8, "magnetic_order": "none"}, "notes_on_the_results": {"notes": ["There are imaginary modes at 3 of the 4 wavevectors that were calculated. The lowest calculated mode is 38i cm⁻¹ at Γ. It has 81% of its kinetic energy on Ba and 15% on O, and moves the atoms mostly along c. Ba moves furthest. So the crystal would distort at 0 K, unless zero-point motion prevents it. Heat can make such a structure stable, which harmonic phonons can't show.", "The optical frequencies at Γ are without the shift of the longitudinal modes, which takes none above the highest.", "The sums over the modes don't count as values, since they need every mode to be real. With every imaginary mode, which is 1.0% of all, taken as a real one of the same size, the sums over the zone give a mean frequency of 580 cm⁻¹, a zero-point energy of 107.8 meV per atom, and at 298 K an entropy of 17.1 and a heat capacity of 14.8 J/(K·mol of atoms). The lowest gap in the spectrum runs from 352 to 399 cm⁻¹."]}, "run_times": {"this_property": ["Our DFT code, r²SCAN single point, 153 runs: from 16 s (62 atoms, 24 k-points) to 2.0 min (124 atoms, 12 k-points) on 16 vCPUs, summing to 2.0 h.", "Our DFT code, r²SCAN DFPT permittivity and Born charges with their ground state (62 atoms, 32 k-points, further k-points of its own for the field's response): 55 s on 16 vCPUs (AMD EPYC).", "phonopy, phonon spectrum and thermal properties from given force constants (62 atoms): 20 s on 4 vCPUs (AMD EPYC).", "phonopy, phonon density of states from given force constants (62 atoms): 8 s on 4 vCPUs (AMD EPYC).", "phonopy, phonon dispersion from given force constants (62 atoms): 4 s on 4 vCPUs (AMD EPYC).", "Together these used 32 vCPU-hours."]}}